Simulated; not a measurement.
{"formula": "Hf4Ni3Pt", "space_group": "Pmm2", "property": "relaxed structure and formation energy", "method": {"name": "r²SCAN", "program": "dft", "known_error": "On alloys and other crystals with few anions or none in our tests, it missed measured formation enthalpies by 0.05 eV per atom and volumes by 1.5% on average. Its competing phases and elements may have used any of our builds. Put on one zero, their energies agreed within 0.13 meV per atom in nine of ten, but about one magnetic run in fifty ended in another state."}, "notes": ["A learned potential took the relaxation's first steps, and DFT finished it. No distortion of lower symmetry was looked for, except any that an order of spins or orbitals brings, so the crystal may be unstable against one.", "The values with spin–orbit coupling rest on a further run, with no atom moved. All the others leave it out.", "The hull is built from a list of measured and predicted phases of these elements, in the same method. Most of those were relaxed by a learned potential and then loosely by DFT, which in a few left the potential's cell as it was.", "In our tests the cohesive energies of 22 transition metals missed by 0.4 eV per atom on average, and a compound carries its elements' errors in proportion.", "The states at the Fermi level are averaged over about 0.1 eV.", "A label such as Hf1 counts that element's sites, in the structure's order.", "The formation energy is relative to hcp Hf, ferromagnetic fcc Ni and fcc Pt.", "Our list of phases has no other structure of this formula, so none was compared."], "values": {"formation_energy_eV_per_atom": -0.664, "energy_above_hull_meV_per_atom": 17, "cohesive_energy_eV_per_atom": 6.3, "band_gap_eV": 0.0, "states_at_fermi_level_per_eV_per_atom": 0.55, "unenhanced_sommerfeld_coefficient_mJ_per_K2_per_mol_of_atoms": 1.29, "density_g_per_cm3": 13.46, "volume_Å3_per_atom": 16.74, "magnetic_order": "none", "formation_energy_with_spin_orbit_eV_per_atom": -0.671, "band_gap_with_spin_orbit_eV": 0.0, "states_at_fermi_level_with_spin_orbit_per_eV_per_atom": 0.55, "dimensions_of_bonding": 3, "is_polar": true, "nearest_neighbours_Å": {"Ni–Ni": 2.63, "Hf–Ni": 2.65, "Hf–Pt": 2.7}, "neighbours": {"Hf1": "4 Pt at 2.70 Å, 3 Ni (1 at 2.71 and 2 at 2.89 Å) and 6 Hf (2 at 3.27 and 4 at 3.44 Å)", "Hf2": "5 Ni (1 at 2.67 and 4 at 2.69 Å), 2 Pt at 2.84 Å and 6 Hf (2 at 3.27 and 4 at 3.37 Å)", "Hf3": "7 Ni (1 at 2.65, 4 at 2.69 and 2 at 2.73 Å) and 8 Hf (2 at 3.27, 4 at 3.37 and 2 at 3.38 Å)", "Hf4": "6 Ni at 2.68 Å, 1 Pt at 2.82 Å and 8 Hf (2 at 3.27, 2 at 3.38 and 4 at 3.44 Å)", "Ni1 and Ni2": "2 Ni at 2.63 Å and 7 Hf at 2.67 to 2.73 Å", "Ni3": "7 Hf (1 at 2.65, 4 at 2.69 and 2 at 2.89 Å) and 2 Pt at 2.72 Å", "Pt": "7 Hf (4 at 2.70, 1 at 2.82 and 2 at 2.84 Å), 2 Ni at 2.72 Å and 2 Pt at 3.27 Å"}, "lowest_mixture_of_other_formulas": [{"formula": "HfNi", "space_group": "Cmcm", "share_of_atoms": 0.75, "formation_energy_eV_per_atom": -0.5, "structure_is_from": "the Materials Project"}, {"formula": "HfPt", "space_group": "Cmcm", "share_of_atoms": 0.25, "formation_energy_eV_per_atom": -1.221, "structure_is_from": "the Materials Project"}], "energy_above_that_mixture_meV_per_atom": 17}, "structure": {"cell": {"a": 3.272, "b": 4.121, "c": 9.929}, "sites": [["Hf", "1a", 0, 0, 0], ["Hf", "1b", 0, 0.5, 0.2949], ["Hf", "1c", 0.5, 0, 0.5076], ["Hf", "1d", 0.5, 0.5, 0.7775], ["Ni", "1a", 0, 0, 0.7275], ["Ni", "1b", 0, 0.5, 0.5636], ["Ni", "1c", 0.5, 0, 0.2403], ["Pt", "1d", 0.5, 0.5, 0.0616]], "relaxed_in": "r²SCAN", "before_relaxation": {"source": "a calculated one from the Alexandria database", "space_group": "Pmm2", "cell": {"a": 3.297, "b": 4.157, "c": 9.941}, "sites": [["Hf", "1a", 0, 0, 0], ["Hf", "1b", 0, 0.5, 0.2951], ["Hf", "1c", 0.5, 0, 0.5076], ["Hf", "1d", 0.5, 0.5, 0.7781], ["Ni", "1a", 0, 0, 0.7276], ["Ni", "1b", 0, 0.5, 0.5636], ["Ni", "1c", 0.5, 0, 0.2405], ["Pt", "1d", 0.5, 0.5, 0.0615]]}}, "notes_on_the_results": {"notes": ["The relaxed crystal is itself among the listed phases, one from Alexandria.", "No lower state came from starting with parallel or opposed spins."]}, "run_times": {"relaxation_and_ground_state": ["The learned potential PET-OMat, first guess at the structure, which DFT may not use (8 atoms): 10 s on 4 vCPUs (AMD EPYC).", "r²SCAN single point, 13 runs (8 atoms): from 20 s (252 k-points, light settings) to 68 s (672 k-points) on 4 vCPUs (AMD EPYC), summing to 9.3 min.", "r²SCAN single point (16 atoms, 126 k-points, spin-polarised, light settings): 33 s on 16 vCPUs (AMD EPYC).", "r²SCAN relaxation, 2 runs (8 atoms): 16 s (270 k-points, 6 steps) and 36 s (672 k-points, 5 steps) on 16 vCPUs (AMD EPYC).", "r²SCAN single point with band energies (8 atoms, 324 k-points, bands at 294 k-points): 24 s on 16 vCPUs (AMD EPYC).", "r²SCAN single point with density of states (8 atoms, 189 k-points, 1,512-point k-mesh for the density of states): 19 s on 16 vCPUs (AMD EPYC).", "r²SCAN+SOC single point with density of states (8 atoms, 189 k-points, 1,512-point k-mesh for the density of states): 66 s on 16 vCPUs (AMD EPYC).", "Together these used 90 vCPU-minutes."]}}